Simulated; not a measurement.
{"formula": "SrCa3Si2", "space_group": "Pmc2_1", "property": "second-order optical susceptibility", "method": {"name": "r²SCAN perturbation theory to third order, for the electrons at low frequency with the ions held", "program": "The DFT code, with our own scripts for the figures over directions", "known_error": "The error of these figures isn't known, since our tests against measurement counted no such run."}, "notes": ["The response has local fields but no excitons, and keeps r²SCAN's own gap, which is about 0.6 eV on its k-mesh, though a mesh can miss the band edges.", "A direction in square brackets is a lattice vector's."], "caution": "Some of these results are doubtful; see the notes after them.", "structure": {"cell": {"a": 4.876, "b": 9.045, "c": 7.881}, "sites": [["Sr", "2a", 0, 0.0704, 0], ["Ca", "2a", 0, 0.3294, 0.3695], ["Ca", "2b", 0.5, 0.1801, 0.6691], ["Ca", "2b", 0.5, 0.4265, 0.043], ["Si", "2a", 0, 0.357, 0.7565], ["Si", "2b", 0.5, 0.1485, 0.28]], "relaxed_in": "r²SCAN", "starting_structure": "a calculated one from the Alexandria database"}, "values": {"powder_d_pm_per_V": null, "largest_d_with_pump_and_harmonic_polarised_alike_pm_per_V": null}, "ground_state": {"method": "r²SCAN", "program": "dft", "energy_above_hull_meV_per_atom": 6, "magnetic_order": "none"}, "notes_on_the_results": {"notes": ["This run failed a check, so its figures are only in these notes, as calculated, and aren't given as values. In r²SCAN the least direct gap is only 0.65 eV, under our limit of 0.7 eV, below which a response of third order depends strongly on the gap, and may not be converged.", "d = χ⁽²⁾/2 in pm/V, with x, y and z along a, b and c: d₃₃ = −50.6, d₃₂ = −31.3, d₃₁ = −4.93, and symmetry gives the rest.", "Kurtz and Perry's root mean square over orientations, as for a powder, is 33.6 pm/V. With the pump and its harmonic polarised alike, d reaches 53.2 pm/V, along [012].", "The electrons' refractive index at low frequency is 3.498 for light polarised along a, 3.481 along b and 3.571 along c. Miller's ratio, the powder's d over the cube of the mean susceptibility of 11.4, is 0.023 pm/V. The run bounds its own numerical error at 0.03 pm/V in an entry of d.", "The remaining notes are on the crystal's structure and ground state.", "At its size, the gap in r²SCAN is typically 20 to 40% too narrow, by our tests, and can be under half the real one."]}, "run_times": {"this_property": ["r²SCAN DFPT Raman tensors and χ⁽²⁾ with their ground state (12 atoms, 45 k-points, 270-point k-mesh for the density and further k-points of its own for the field's response): 14 min on 16 vCPUs (AMD EPYC)."]}}